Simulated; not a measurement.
{"formula": "HgCd3S4", "space_group": "P-43m", "property": "point defect", "of": {"defect": "S vacancy"}, "method": {"name": "HSE06 supercell at one k-point, with the atoms held where r²SCAN+rVV10 left them after a search in PBEsol, and corrected for its size", "program": "VASP 6.6.1, with our DFT code for the band gap and the permittivities, and pydefect 0.10.1 for the correction", "known_error": "Seven anion vacancies' levels were 0.5 eV from measured ones on average."}, "notes": ["Charges from +2 to −2 were calculated, in a supercell of 48 atoms whose images lie 10.2 Å apart. There, at one mean-value k-point, away from Γ, VASP relaxed 14 defect structures with PBEsol, and then, with r²SCAN+rVV10, the best at each charge that the defect held. A relaxation stops, often at its first step in the second functional, once it is predicted to gain under 4 meV more in the first or 8 meV in the second, and that gain is counted. One that runs out of steps may have up to 50 meV left. The size correction (after Kumagai and Oba) uses a static permittivity of 11.4.", "Only the nearest neighbours are listed, so longer bonds may be left out.", "The remaining notes are on the crystal's structure and ground state.", "Without spin–orbit coupling, a narrow gap in r²SCAN+rVV10 of a compound of Sb, Te, Hg or Tl can be too wide as well as too narrow."], "values": {"host_band_gap_eV": 1.66, "stable_charges": [2, 0], "transition_levels": [{"charges": "+2/0", "above_valence_band_eV": 1.17, "below_conduction_band_eV": 0.5}]}, "structure": {"cell": {"a": 5.861}, "sites": [["Hg", "1a", 0, 0, 0], ["Cd", "3c", 0, 0.5, 0.5], ["S", "4e", 0.2518, 0.2518, 0.2518]], "relaxed_in": "r²SCAN+rVV10", "starting_structure": "a calculated one from the Alexandria database"}, "ground_state": {"method": "r²SCAN+rVV10", "program": "our DFT code", "energy_above_hull_meV_per_atom": 15, "magnetic_order": "none"}, "notes_on_the_results": {"notes": ["VASP then ran HSE06 on five of the defect's structures and on the perfect cell, with the atoms held. Those are the states that were stable in r²SCAN or might become so, and the hybrid hasn't tested any other charge. The valence-band top is the perfect cell's highest level, moved by r²SCAN's step from its k-point to the true top, and the gap of 1.7 eV is HSE06's by our DFT code. These values leave out spin–orbit coupling, which hardly changes the ground state's gap.", "As the Fermi level rises through the gap, the defect's charge goes from +2 to 0. (+2/0) lies 1.17 eV above the valence-band top and 0.50 eV below the conduction-band bottom. It takes more than one electron at once (negative U), and there the charge +1 lies 0.44 eV higher by a hydrogen-like estimate. No negative state was found to be stable in the gap.", "Counting from the valence-band top, the study from r²SCAN+rVV10's energies, in the same gap, has (+2/0) at 0.88 eV.", "At a charge of +2, its 3 nearest Cd (at first 2.53 Å away) move about 0.6 Å outwards, and its nearest Hg (at first 2.56 Å away) moves about 0.6 Å outwards. At a charge of 0, one Hg atom nearby moves 1.2 Å towards the site, and then has 3 S at 2.89 Å and 2 Cd at 2.91 to 2.95 Å."]}, "run_times": {"this_property": ["Our DFT code, r²SCAN single point, 2 runs (8 atoms): 5 s (54 k-points) and 10 s (256 k-points) on 4 vCPUs (AMD EPYC).", "Our DFT code, r²SCAN single point with band energies, 3 runs (8 atoms): from 6 s (5×5×5 k-mesh, bands at 4 k-points) to 8 s (54 k-points, bands at 19 k-points) on 4 vCPUs (AMD EPYC), summing to 21 s.", "Our DFT code, HSE06 single point (8 atoms, 5×5×5 k-mesh): 24 s on 16 vCPUs (AMD EPYC).", "Our DFT code, r²SCAN DFPT Γ-point phonons, permittivity and Born charges with their ground state (8 atoms, 108 k-points, 500-point k-mesh for the density and further k-points of its own for the field's response): 48 s on 16 vCPUs (AMD EPYC).", "pydefect, finite-size charge corrections, 23 runs: 1 to 3 s each on 4 vCPUs, summing to 57 s.", "Its runs, timed or not, include those on the perfect crystal, and the semilocal search for the defect's structures."]}}